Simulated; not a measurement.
{"formula": "Ca3Ta2O8", "space_group": "I4_1/a", "property": "large polarons", "method": {"name": "r²SCAN, by Fröhlich's model and Feynman's solution of it, from the band masses, the Born charges and the vibrations at Γ", "program": "dft", "known_error": "In our tests on six simple semiconductors and halides, the electrons' coupling lay within 20% of the value that follows from measurements in five (listed by Devreese, arXiv:cond-mat/0004497) and was half of it in CuCl (whose measured phonon we took from memory), and holes, edges of d or f bands and compounds of Pb, Bi or Po weren't tested."}, "notes": ["Spin–orbit coupling is left out. Where an edge is made of the levels of Ta, other than s levels, it can change that carrier's mass severalfold, and the other values change with the mass.", "Masses are in electron masses, at the polar phonons' energy from each band edge, and α is the Fröhlich coupling. The model leaves out short-range forces, which can trap a carrier whatever its α.", "Here k is in the reciprocal vectors of the cell that is given.", "The remaining notes are on the crystal's structure and ground state.", "In a wide-gap oxide of Ti, V, Nb, Ta, Mo or W, the gap in r²SCAN is typically 0 to 15% below the measured edge of absorption, by our tests."], "caution": "The crystal's structure or ground state is in some doubt; see the notes after the results.", "structure": {"origin_choice": 2, "cell": {"a": 11.668, "c": 10.036}, "sites": [["Ca", "4a", 0, 0.25, 0.125], ["Ca", "4b", 0, 0.25, 0.625], ["Ca", "16f", 0.128, 0.0488, 0.4001], ["Ta", "16f", 0.0806, 0.0565, 0.8742], ["O", "16f", 0.0397, 0.4019, 0.0099], ["O", "16f", 0.0393, 0.4375, 0.7452], ["O", "16f", 0.0546, 0.3869, 0.4437], ["O", "16f", 0.187, 0.4616, 0.2295]], "relaxed_in": "r²SCAN", "starting_structure": "a calculated one from the Materials Project"}, "values": {"electron_frohlich_coupling": null, "electron_polaron_binding_meV": null, "electron_polaron_mass_m_e": null, "hole_frohlich_coupling": null, "hole_polaron_binding_meV": null, "hole_polaron_mass_m_e": null, "mean_longitudinal_polar_phonon_meV": 68}, "ground_state": {"method": "r²SCAN", "program": "dft", "energy_above_hull_meV_per_atom": 25, "magnetic_order": "none"}, "notes_on_the_results": {"notes": ["ε∞ is 3.88 and ε₀ is 18.2, and 1/ε∞ − 1/ε₀, as a mean over directions, is 0.203. The longitudinal polar modes that screen most lie between 34 and 102 meV. One mean stands for them only roughly.", "Electrons, at Γ: the conductivity mass is 7.7, and α uses ⟨√m⟩² = 10. Summed over the polar modes, α is 9.30, and with a mean phonon of 68 meV the length √(ħ/2mω) is 2.4 Å. The polaron is bound by 825 meV, and its mass is 780. The polaron's binding and mass are unsure, since so strongly coupled a carrier may well trap itself and hop, which a large polaron's model doesn't describe. None of these numbers for the electrons counts as a value, since in r²SCAN another valley at a point near k = (1, 0, 0.11), or a flat stretch of the band, lies within 0.05 eV of their edge, and the model leaves that out.", "Holes, at Γ: the conductivity mass is 3.4, and α uses ⟨√m⟩² = 4.4. Summed over the polar modes, α is 6.17, and with a mean phonon of 68 meV the length √(ħ/2mω) is 3.6 Å. The polaron is bound by 474 meV, and its mass is 22. The polaron's binding and mass are unsure, since so strongly coupled a carrier may well trap itself and hop, which a large polaron's model doesn't describe. None of these numbers for the holes counts as a value, since in r²SCAN another valley at a point near k = (0.5, 0.44, 0.49), or a flat stretch of the band, lies within 0.05 eV of their edge, and the model leaves that out.", "The remaining notes are on the crystal's structure and ground state.", "Learned potentials relaxed some other structures of this formula and put them higher, and DFT didn't calculate them, so one may still be lower."]}, "run_times": {"this_property": ["r²SCAN DFPT Γ-point phonons, permittivity and Born charges with their ground state (52 atoms, 3×3×3 k-mesh, further k-points of its own for the field's response): 2.5 min on 16 vCPUs (AMD EPYC).", "r²SCAN single point with band energies, 5 runs (52 atoms, 3×3×3 k-mesh): from 19 s (bands at 17 k-points) to 38 s (bands at 49 k-points) on 16 vCPUs (AMD EPYC), summing to 2.2 min.", "Together these used 75 vCPU-minutes."]}}